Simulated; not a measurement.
{"material": "amorphous AlLuO₃ on SiGe", "family": "amorphous insulators on silicon, germanium and other cubic channels", "design": {"channel": "SiGe", "host": "Lu", "guest": "Al", "share": 0.5, "nitrogen": 0}, "what": "one periodic stack of amorphous AlLuO₃ and SiGe(001), with two interfaces", "formula": "Al26Lu26Ge44O94Si44", "method": "A stack is periodic, with two abrupt interfaces on SiGe(001), and has no native oxide, interlayer, hydrogen or fixed charge. The insulator has just enough extra anions to take the electrons of the faces' cut bonds. The channel is an unstrained, ordered cell of eight atoms, and not a random alloy. The insulator was melted and quenched between the faces by the learned potential PET-MAD, with every mass set to 25 u, under restraints that keep the channel whole, its back bonds free of anions, the anions apart and the film unpolarised. Then r²SCAN relaxed it for up to about eight steps at one k-point, with the channel's inner planes held, and lined up the two sides by the potentials at their atoms. The insulator's edges are medians over 6 cells of the glass alone, which PET-MAD quenched and r²SCAN relaxed. They are from PBE0 with 1/ε∞ of exact exchange, in one snapshot of PET-MAD's zero-point and 300 K vibrations. The channel's edges are HSE06's at r²SCAN's lattice, with the valence edge raised as spin–orbit coupling raises r²SCAN's. The code is our DFT code, but for the channel's lattice and spin–orbit shift and the glass's ε∞, which are VASP's.", "check_against_measurements": {"summary": "This method failed its check, against internal photoemission from one group on 12 channels and photoemission from seven groups on silicon. Between channels, a change in the insulator's conduction edge over the channel's valence edge was 0.68 eV off (root mean square), where 0.5 was allowed and predicting no change gives 0.70. A change of insulator was 0.69 eV off for electrons, against 0.64, and 0.87 for holes, against 0.92. Without silica, both were about twice as far off as predicting no change. Against internal photoemission, the conduction edges of insulators other than silica lay 0.5 eV too low on silicon, on average, and 0.5 eV too high on germanium. Barriers for holes were 0.7 eV too high on average, and Al₂O₃'s and HfO₂'s on silicon 0.9 to 2.3 eV too high. Nine of the alloy channels weren't compared, SiGe among them. The channel's gap, which the barrier for electrons subtracts, is unchecked, as are the density, the permittivity and the bonds.", "properties": {}}, "caveats": ["The potential feels no long-range field, and it sets where the ions near the interface end up, and so the interface's dipole. Melting eight pairs again in r²SCAN moved their mean barriers by up to 0.7 eV, and the standard errors leave that out.", "A stack has a gap if r²SCAN gives it over 0.3 eV at its one k-point. The others are averaged in, and the mean is unsound if they are the majority.", "By our own rule, a cell is partly crystallised if its cations' strongest Bragg peak is over half a perfect crystal's. Glassy ones have 0.15 to 0.4 of it, and some lie between.", "The hybrid's gaps of these glasses can miss those of real films by about 2 eV either way. Silica's is 9.9 eV against a measured 8.9 (Afanas'ev and Stesmans, 2000)."], "this_stack": {"electron_barrier_ev": 1.948, "hole_barrier_ev": 3.568, "r2scan_gap_at_one_k_point_ev": 1.033}, "mean_of_all_stacks": {"electron_barrier_ev": 2.439, "hole_barrier_ev": 3.077, "percent_with_a_gap": 90.0}, "partly_crystallised": false, "strongest_bragg_peak_of_the_cations": 0.164, "mean_atom_of_the_channel_faces": {"bonds_to_insulator_anions": 2.0, "bonds_to_insulator_cations": 0.0, "bonds_along_the_face": 0.0, "share_with_under_four_bonds": 0.0}, "largest_force_left_ev_angstrom": 0.076, "quench_ps": 13.8, "structure_from_learned_potential": {"lattice_angstrom": [[11.106, 0.0, 0.0], [0.0, 11.106, 0.0], [0.0, 0.0, 31.801]], "sites_fractional": [["Si", 0.0157, 0.0392, 0.4521], ["Ge", 0.2274, 0.2407, 0.4315], ["Si", 0.0297, 0.5161, 0.4323], ["Ge", 0.2351, 0.7278, 0.4412], ["Si", 0.5246, 0.0222, 0.436], ["Ge", 0.7252, 0.2397, 0.4379], ["Si", 0.5253, 0.5165, 0.441], ["Ge", 0.7393, 0.7223, 0.4292], ["Si", 0.1194, 0.3757, 0.3876], ["Ge", 0.3813, 0.1255, 0.3935], ["Si", 0.1125, 0.8827, 0.4028], ["Ge", 0.382, 0.6217, 0.3963], ["Si", 0.6157, 0.3769, 0.3935], ["Ge", 0.8816, 0.1267, 0.3989], ["Si", 0.6222, 0.8764, 0.3929], ["Ge", 0.8877, 0.6169, 0.3881], ["Si", 0.9963, 0.2469, 0.3491], ["Ge", 0.2441, 0.9969, 0.3531], ["Si", 0.0072, 0.7576, 0.3507], ["Ge", 0.2521, 0.5026, 0.3492], ["Si", 0.5003, 0.2511, 0.3492], ["Ge", 0.7527, 0.0025, 0.3515], ["Si", 0.501, 0.7497, 0.3503], ["Ge", 0.7458, 0.4964, 0.3488], ["Si", 0.1223, 0.125, 0.3056], ["Ge", 0.3778, 0.375, 0.3056], ["Si", 0.1223, 0.625, 0.3056], ["Ge", 0.3778, 0.875, 0.3056], ["Si", 0.6223, 0.125, 0.3056], ["Ge", 0.8778, 0.375, 0.3056], ["Si", 0.6223, 0.625, 0.3056], ["Ge", 0.8778, 0.875, 0.3056], ["Si", 0.0027, 0.0, 0.2619], ["Ge", 0.2472, 0.25, 0.2619], ["Si", 0.0027, 0.5, 0.2619], ["Ge", 0.2472, 0.75, 0.2619], ["Si", 0.5027, 0.0, 0.2619], ["Ge", 0.7472, 0.25, 0.2619], ["Si", 0.5027, 0.5, 0.2619], ["Ge", 0.7472, 0.75, 0.2619], ["Si", 0.1223, 0.375, 0.2183], ["Ge", 0.3778, 0.125, 0.2183], ["Si", 0.1223, 0.875, 0.2183], ["Ge", 0.3778, 0.625, 0.2183], ["Si", 0.6223, 0.375, 0.2183], ["Ge", 0.8778, 0.125, 0.2183], ["Si", 0.6223, 0.875, 0.2183], ["Ge", 0.8778, 0.625, 0.2183], ["Si", 0.0027, 0.25, 0.1746], ["Ge", 0.2472, 0.0, 0.1746], ["Si", 0.0027, 0.75, 0.1746], ["Ge", 0.2472, 0.5, 0.1746], ["Si", 0.5027, 0.25, 0.1746], ["Ge", 0.7472, 0.0, 0.1746], ["Si", 0.5027, 0.75, 0.1746], ["Ge", 0.7472, 0.5, 0.1746], ["Si", 0.1223, 0.125, 0.131], ["Ge", 0.3778, 0.375, 0.131], ["Si", 0.1223, 0.625, 0.131], ["Ge", 0.3778, 0.875, 0.131], ["Si", 0.6223, 0.125, 0.131], ["Ge", 0.8778, 0.375, 0.131], ["Si", 0.6223, 0.625, 0.131], ["Ge", 0.8778, 0.875, 0.131], ["Si", 0.9953, 0.0051, 0.0866], ["Ge", 0.2483, 0.2526, 0.0853], ["Si", 0.0032, 0.498, 0.0879], ["Ge", 0.2503, 0.7476, 0.0873], ["Si", 0.5059, 0.9933, 0.0884], ["Ge", 0.7534, 0.2447, 0.0853], ["Si", 0.5066, 0.4912, 0.0893], ["Ge", 0.7557, 0.7478, 0.086], ["Si", 0.1142, 0.3786, 0.0408], ["Ge", 0.3861, 0.1197, 0.0461], ["Si", 0.1167, 0.8754, 0.0475], ["Ge", 0.3892, 0.6173, 0.0464], ["Si", 0.6193, 0.366, 0.0446], ["Ge", 0.8819, 0.1274, 0.0358], ["Si", 0.6232, 0.8688, 0.0435], ["Ge", 0.8972, 0.6274, 0.0421], ["Si", 0.0324, 0.235, 0.9906], ["Ge", 0.2316, 0.0145, 0.0071], ["Si", 0.0382, 0.742, 0.9968], ["Ge", 0.2334, 0.526, 0.0009], ["Si", 0.5203, 0.2186, 0.0004], ["Ge", 0.7256, 0.0078, 0.9967], ["Si", 0.5291, 0.7174, 0.0026], ["Ge", 0.7419, 0.5097, 0.0072], ["O", 0.5734, 0.6391, 0.8722], ["O", 0.5455, 0.8533, 0.6547], ["O", 0.7765, 0.604, 0.7264], ["O", 0.0031, 0.6652, 0.7965], ["O", 0.3805, 0.5708, 0.5632], ["O", 0.8152, 0.7602, 0.4769], ["Al", 0.5566, 0.8718, 0.7776], ["Al", 0.881, 0.5521, 0.6824], ["Lu", 0.8876, 0.7605, 0.7511], ["O", 0.784, 0.4506, 0.9595], ["O", 0.9471, 0.5222, 0.871], ["O", 0.213, 0.4623, 0.707], ["O", 0.5884, 0.6038, 0.6142], ["Al", 0.7275, 0.5231, 0.7736], ["O", 0.7311, 0.3806, 0.8732], ["Lu", 0.9509, 0.1411, 0.8914], ["O", 0.147, 0.253, 0.6504], ["Al", 0.2944, 0.7899, 0.9514], ["O", 0.7559, 0.9358, 0.9492], ["Al", 0.3618, 0.0625, 0.5667], ["O", 0.2459, 0.455, 0.9505], ["O", 0.0978, 0.0809, 0.8545], ["Al", 0.3638, 0.3631, 0.9296], ["O", 0.749, 0.1848, 0.5646], ["O", 0.1752, 0.6841, 0.9779], ["Lu", 0.4364, 0.5222, 0.8447], ["O", 0.9976, 0.0821, 0.6903], ["O", 0.6601, 0.3956, 0.7383], ["Lu", 0.5593, 0.5749, 0.5399], ["O", 0.288, 0.7563, 0.7326], ["Lu", 0.2487, 0.7155, 0.5742], ["O", 0.8558, 0.4364, 0.7936], ["O", 0.6295, 0.9953, 0.7572], ["O", 0.1347, 0.1311, 0.9882], ["O", 0.4839, 0.4411, 0.908], ["O", 0.3524, 0.907, 0.5536], ["Al", 0.1133, 0.4951, 0.5981], ["O", 0.3615, 0.5507, 0.7759], ["Al", 0.4152, 0.6548, 0.7395], ["O", 0.4414, 0.7627, 0.9662], ["Lu", 0.338, 0.3788, 0.5269], ["O", 0.0062, 0.6008, 0.7124], ["Al", 0.8699, 0.3997, 0.8476], ["O", 0.2277, 0.5733, 0.627], ["Al", 0.0899, 0.9699, 0.7147], ["O", 0.5908, 0.4968, 0.8014], ["Lu", 0.4159, 0.5207, 0.632], ["O", 0.6328, 0.4, 0.5647], ["O", 0.4797, 0.4724, 0.4875], ["Lu", 0.1142, 0.2031, 0.8057], ["Lu", 0.172, 0.6821, 0.6825], ["Al", 0.7614, 0.3238, 0.5388], ["O", 0.3046, 0.7471, 0.4929], ["O", 0.259, 0.3338, 0.4736], ["O", 0.8331, 0.6689, 0.645], ["O", 0.6282, 0.6213, 0.9829], ["O", 0.7501, 0.3122, 0.4854], ["Lu", 0.0277, 0.4918, 0.7678], ["O", 0.6211, 0.1276, 0.9805], ["O", 0.7788, 0.1808, 0.7173], ["Al", 0.7273, 0.7753, 0.5214], ["Al", 0.3588, 0.2159, 0.8508], ["O", 0.4069, 0.9313, 0.7851], ["O", 0.237, 0.555, 0.8638], ["Al", 0.6785, 0.7311, 0.8482], ["O", 0.7881, 0.1386, 0.8533], ["O", 0.9591, 0.1508, 0.7731], ["Al", 0.5512, 0.3559, 0.7785], ["O", 0.7851, 0.4301, 0.6649], ["Lu", 0.7614, 0.5194, 0.6046], ["Lu", 0.5662, 0.231, 0.5979], ["Lu", 0.8775, 0.0428, 0.5599], ["O", 0.0007, 0.3045, 0.8532], ["Al", 0.2609, 0.2653, 0.6101], ["Al", 0.2971, 0.4184, 0.7533], ["Lu", 0.114, 0.4247, 0.8934], ["O", 0.8736, 0.4258, 0.5575], ["O", 0.028, 0.8311, 0.6986], ["O", 0.7689, 0.8543, 0.7018], ["Al", 0.2005, 0.7077, 0.8636], ["O", 0.629, 0.6176, 0.4546], ["O", 0.2041, 0.009, 0.68], ["Lu", 0.4051, 0.9151, 0.8569], ["O", 0.2404, 0.8171, 0.8245], ["Al", 0.7085, 0.3157, 0.6943], ["Lu", 0.7828, 0.0815, 0.789], ["Lu", 0.6096, 0.8986, 0.5946], ["Lu", 0.3694, 0.9528, 0.6535], ["O", 0.9538, 0.4611, 0.4702], ["Al", 0.1107, 0.0888, 0.6428], ["O", 0.1753, 0.3808, 0.7867], ["O", 0.0067, 0.2748, 0.9424], ["O", 0.9579, 0.7848, 0.9588], ["O", 0.2729, 0.2964, 0.8888], ["O", 0.1325, 0.1265, 0.4546], ["Lu", 0.6564, 0.515, 0.915], ["O", 0.0806, 0.6116, 0.5616], ["O", 0.8811, 0.9103, 0.7936], ["O", 0.7715, 0.6637, 0.809], ["O", 0.4596, 0.3303, 0.8334], ["O", 0.2997, 0.1514, 0.8052], ["O", 0.9562, 0.0241, 0.4976], ["Lu", 0.8894, 0.87, 0.6499], ["O", 0.7467, 0.9855, 0.6284], ["O", 0.4894, 0.0454, 0.6013], ["Al", 0.924, 0.6646, 0.8475], ["O", 0.4565, 0.0995, 0.8695], ["O", 0.4015, 0.3319, 0.6213], ["Lu", 0.6351, 0.7017, 0.684], ["O", 0.3961, 0.2063, 0.5478], ["O", 0.625, 0.2271, 0.6595], ["O", 0.0496, 0.7456, 0.8708], ["O", 0.0168, 0.4738, 0.6419], ["O", 0.7709, 0.8881, 0.5547], ["O", 0.7541, 0.6336, 0.5452], ["O", 0.1418, 0.9584, 0.7661], ["O", 0.9922, 0.3411, 0.7167], ["O", 0.4595, 0.0544, 0.6997], ["Lu", 0.4489, 0.1223, 0.7607], ["O", 0.3054, 0.7816, 0.8973], ["Lu", 0.621, 0.2239, 0.8614], ["Al", 0.2654, 0.8631, 0.773], ["O", 0.2492, 0.1022, 0.6046], ["O", 0.1193, 0.6171, 0.455], ["Al", 0.9345, 0.1956, 0.7217], ["O", 0.2584, 0.7981, 0.634], ["O", 0.6119, 0.2083, 0.7937], ["O", 0.9374, 0.9547, 0.8905], ["O", 0.4318, 0.2699, 0.9653], ["O", 0.4188, 0.3169, 0.7483], ["O", 0.2611, 0.9382, 0.9604], ["Al", 0.4218, 0.845, 0.5084], ["Al", 0.8635, 0.8511, 0.921], ["O", 0.4565, 0.6003, 0.6904], ["O", 0.1918, 0.3708, 0.5753], ["O", 0.5827, 0.8524, 0.8325], ["O", 0.004, 0.0097, 0.6102], ["Al", 0.0982, 0.3824, 0.6788], ["O", 0.4575, 0.9582, 0.4746], ["O", 0.5466, 0.7407, 0.7486], ["Lu", 0.9309, 0.5724, 0.5207], ["Lu", 0.652, 0.0313, 0.6878], ["Lu", 0.0375, 0.9121, 0.8337], ["O", 0.5627, 0.78, 0.5285], ["O", 0.6238, 0.1177, 0.4529], ["O", 0.8048, 0.7421, 0.8836]]}, "structure_after_r2scan": {"lattice_angstrom": [[11.106, 0.0, 0.0], [0.0, 11.106, 0.0], [0.0, 0.0, 31.801]], "sites_fractional": [["Si", 0.0181, 0.0378, 0.4498], ["Ge", 0.2285, 0.24, 0.4312], ["Si", 0.029, 0.5147, 0.4309], ["Ge", 0.2337, 0.7281, 0.44], ["Si", 0.5265, 0.0229, 0.4345], ["Ge", 0.7252, 0.2405, 0.4363], ["Si", 0.5261, 0.5181, 0.439], ["Ge", 0.7417, 0.7225, 0.4281], ["Si", 0.1214, 0.3735, 0.3875], ["Ge", 0.3819, 0.1267, 0.3932], ["Si", 0.1138, 0.8817, 0.4025], ["Ge", 0.3811, 0.6232, 0.3958], ["Si", 0.6159, 0.3759, 0.3928], ["Ge", 0.8828, 0.129, 0.3986], ["Si", 0.6239, 0.8756, 0.3925], ["Ge", 0.8878, 0.6172, 0.3871], ["Si", 0.9968, 0.2477, 0.3484], ["Ge", 0.2442, 0.997, 0.3526], ["Si", 0.0074, 0.7579, 0.3501], ["Ge", 0.2522, 0.5018, 0.3487], ["Si", 0.4998, 0.2512, 0.3484], ["Ge", 0.7536, 0.003, 0.351], ["Si", 0.5013, 0.7501, 0.3497], ["Ge", 0.7454, 0.4958, 0.3482], ["Si", 0.1223, 0.125, 0.3056], ["Ge", 0.3778, 0.375, 0.3056], ["Si", 0.1223, 0.625, 0.3056], ["Ge", 0.3778, 0.875, 0.3056], ["Si", 0.6223, 0.125, 0.3056], ["Ge", 0.8778, 0.375, 0.3056], ["Si", 0.6223, 0.625, 0.3056], ["Ge", 0.8778, 0.875, 0.3056], ["Si", 0.0027, 0.0, 0.2619], ["Ge", 0.2472, 0.25, 0.2619], ["Si", 0.0027, 0.5, 0.2619], ["Ge", 0.2472, 0.75, 0.2619], ["Si", 0.5027, 0.0, 0.2619], ["Ge", 0.7472, 0.25, 0.2619], ["Si", 0.5027, 0.5, 0.2619], ["Ge", 0.7472, 0.75, 0.2619], ["Si", 0.1223, 0.375, 0.2183], ["Ge", 0.3778, 0.125, 0.2183], ["Si", 0.1223, 0.875, 0.2183], ["Ge", 0.3778, 0.625, 0.2183], ["Si", 0.6223, 0.375, 0.2183], ["Ge", 0.8778, 0.125, 0.2183], ["Si", 0.6223, 0.875, 0.2183], ["Ge", 0.8778, 0.625, 0.2183], ["Si", 0.0027, 0.25, 0.1746], ["Ge", 0.2472, 0.0, 0.1746], ["Si", 0.0027, 0.75, 0.1746], ["Ge", 0.2472, 0.5, 0.1746], ["Si", 0.5027, 0.25, 0.1746], ["Ge", 0.7472, 0.0, 0.1746], ["Si", 0.5027, 0.75, 0.1746], ["Ge", 0.7472, 0.5, 0.1746], ["Si", 0.1223, 0.125, 0.131], ["Ge", 0.3778, 0.375, 0.131], ["Si", 0.1223, 0.625, 0.131], ["Ge", 0.3778, 0.875, 0.131], ["Si", 0.6223, 0.125, 0.131], ["Ge", 0.8778, 0.375, 0.131], ["Si", 0.6223, 0.625, 0.131], ["Ge", 0.8778, 0.875, 0.131], ["Si", 0.9944, 0.006, 0.0865], ["Ge", 0.248, 0.2534, 0.0855], ["Si", 0.0012, 0.4997, 0.0874], ["Ge", 0.2487, 0.7487, 0.0874], ["Si", 0.5039, 0.9948, 0.0882], ["Ge", 0.7521, 0.2461, 0.0853], ["Si", 0.5042, 0.4928, 0.089], ["Ge", 0.7548, 0.7493, 0.0857], ["Si", 0.1143, 0.3796, 0.0406], ["Ge", 0.3845, 0.1222, 0.0455], ["Si", 0.1167, 0.8776, 0.0473], ["Ge", 0.3871, 0.6203, 0.0459], ["Si", 0.6185, 0.3685, 0.0444], ["Ge", 0.8813, 0.1294, 0.0352], ["Si", 0.6213, 0.8702, 0.043], ["Ge", 0.8953, 0.6292, 0.0407], ["Si", 0.0341, 0.2368, 0.9908], ["Ge", 0.2311, 0.0153, 0.0065], ["Si", 0.0367, 0.7469, 0.9963], ["Ge", 0.2334, 0.5265, 0.0007], ["Si", 0.5195, 0.2227, 0.0003], ["Ge", 0.7238, 0.0093, 0.9967], ["Si", 0.5268, 0.7189, 0.0017], ["Ge", 0.7409, 0.5092, 0.0062], ["O", 0.5697, 0.6469, 0.8706], ["O", 0.5444, 0.8594, 0.6523], ["O", 0.7739, 0.6118, 0.7246], ["O", 0.0, 0.6729, 0.7945], ["O", 0.3841, 0.5796, 0.5611], ["O", 0.8198, 0.7572, 0.4761], ["Al", 0.5552, 0.8783, 0.7757], ["Al", 0.8788, 0.5595, 0.681], ["Lu", 0.8842, 0.7686, 0.7492], ["O", 0.7787, 0.4502, 0.9579], ["O", 0.9472, 0.5282, 0.8691], ["O", 0.2111, 0.4701, 0.7048], ["O", 0.5905, 0.6109, 0.6134], ["Al", 0.7251, 0.5296, 0.7717], ["O", 0.7289, 0.3902, 0.8711], ["Lu", 0.9483, 0.147, 0.8907], ["O", 0.1463, 0.26, 0.6486], ["Al", 0.2933, 0.7915, 0.9502], ["O", 0.7532, 0.9386, 0.9487], ["Al", 0.3631, 0.0684, 0.564], ["O", 0.2454, 0.4585, 0.9496], ["O", 0.0945, 0.0877, 0.8533], ["Al", 0.3636, 0.3664, 0.9285], ["O", 0.7508, 0.1934, 0.5629], ["O", 0.1716, 0.6855, 0.9776], ["Lu", 0.4349, 0.5281, 0.8433], ["O", 0.9972, 0.0898, 0.6881], ["O", 0.6577, 0.4023, 0.7361], ["Lu", 0.5617, 0.5803, 0.5367], ["O", 0.2858, 0.7628, 0.731], ["Lu", 0.2493, 0.7203, 0.5713], ["O", 0.854, 0.4436, 0.7918], ["O", 0.6272, 0.0027, 0.7553], ["O", 0.1366, 0.1338, 0.9871], ["O", 0.4824, 0.4454, 0.9063], ["O", 0.353, 0.9113, 0.5522], ["Al", 0.1118, 0.5003, 0.5952], ["O", 0.3598, 0.5569, 0.774], ["Al", 0.4131, 0.6618, 0.7376], ["O", 0.4397, 0.7613, 0.9646], ["Lu", 0.3402, 0.3826, 0.5253], ["O", 0.0049, 0.6073, 0.7101], ["Al", 0.8684, 0.4066, 0.8459], ["O", 0.2273, 0.578, 0.6241], ["Al", 0.0888, 0.9769, 0.7126], ["O", 0.5883, 0.5043, 0.7993], ["Lu", 0.4166, 0.5273, 0.6293], ["O", 0.6342, 0.4075, 0.5624], ["O", 0.4791, 0.4756, 0.4855], ["Lu", 0.1112, 0.2091, 0.804], ["Lu", 0.1721, 0.6877, 0.6803], ["Al", 0.7629, 0.3316, 0.5365], ["O", 0.3026, 0.7516, 0.4918], ["O", 0.2557, 0.3353, 0.4733], ["O", 0.8335, 0.6767, 0.6433], ["O", 0.6267, 0.6233, 0.9823], ["O", 0.7464, 0.3164, 0.4834], ["Lu", 0.0256, 0.4988, 0.7658], ["O", 0.6202, 0.1305, 0.9811], ["O", 0.7769, 0.1874, 0.7149], ["Al", 0.7287, 0.7815, 0.5195], ["Al", 0.3573, 0.2223, 0.8485], ["O", 0.4054, 0.9374, 0.7835], ["O", 0.2338, 0.5613, 0.8623], ["Al", 0.6767, 0.737, 0.8467], ["O", 0.7866, 0.1475, 0.8511], ["O", 0.9573, 0.1588, 0.7706], ["Al", 0.5486, 0.3635, 0.7763], ["O", 0.7834, 0.4375, 0.6632], ["Lu", 0.7641, 0.5265, 0.6026], ["Lu", 0.5679, 0.2367, 0.595], ["Lu", 0.8778, 0.0499, 0.5578], ["O", 0.9982, 0.3103, 0.852], ["Al", 0.2603, 0.2722, 0.6088], ["Al", 0.2947, 0.4253, 0.7511], ["Lu", 0.114, 0.4301, 0.8922], ["O", 0.8747, 0.434, 0.5547], ["O", 0.0265, 0.8382, 0.6966], ["O", 0.7668, 0.8624, 0.6997], ["Al", 0.1981, 0.7144, 0.862], ["O", 0.6302, 0.6184, 0.4535], ["O", 0.2029, 0.0154, 0.6778], ["Lu", 0.4048, 0.9211, 0.8555], ["O", 0.2391, 0.8228, 0.8228], ["Al", 0.7065, 0.3223, 0.6923], ["Lu", 0.7814, 0.0897, 0.787], ["Lu", 0.6088, 0.9025, 0.5922], ["Lu", 0.3678, 0.9596, 0.6505], ["O", 0.9532, 0.461, 0.4691], ["Al", 0.1095, 0.096, 0.641], ["O", 0.173, 0.3866, 0.7845], ["O", 0.0067, 0.2779, 0.9425], ["O", 0.9583, 0.7902, 0.9577], ["O", 0.2727, 0.3022, 0.8871], ["O", 0.1365, 0.123, 0.4539], ["Lu", 0.6536, 0.5233, 0.9142], ["O", 0.0808, 0.6178, 0.5586], ["O", 0.8782, 0.9183, 0.7919], ["O", 0.7696, 0.6703, 0.8074], ["O", 0.4571, 0.3371, 0.8309], ["O", 0.2975, 0.1576, 0.8032], ["O", 0.957, 0.0225, 0.4954], ["Lu", 0.8871, 0.8752, 0.6482], ["O", 0.7456, 0.9905, 0.6259], ["O", 0.491, 0.0514, 0.5987], ["Al", 0.9221, 0.6706, 0.8458], ["O", 0.4556, 0.106, 0.8671], ["O", 0.4019, 0.3388, 0.6179], ["Lu", 0.6316, 0.7072, 0.6811], ["O", 0.4013, 0.2099, 0.5445], ["O", 0.624, 0.2339, 0.657], ["O", 0.0473, 0.7524, 0.869], ["O", 0.0154, 0.4803, 0.6389], ["O", 0.7712, 0.8957, 0.5521], ["O", 0.7544, 0.6419, 0.5443], ["O", 0.14, 0.9654, 0.7641], ["O", 0.9891, 0.3495, 0.7141], ["O", 0.4577, 0.0594, 0.6976], ["Lu", 0.4484, 0.1285, 0.7588], ["O", 0.3032, 0.7867, 0.8958], ["Lu", 0.6196, 0.2332, 0.8592], ["Al", 0.2634, 0.8701, 0.7713], ["O", 0.2515, 0.1094, 0.6025], ["O", 0.118, 0.6173, 0.4535], ["Al", 0.9327, 0.2034, 0.7192], ["O", 0.2564, 0.8039, 0.6316], ["O", 0.6107, 0.2162, 0.7915], ["O", 0.9319, 0.9603, 0.889], ["O", 0.4328, 0.2742, 0.9644], ["O", 0.4161, 0.3232, 0.7462], ["O", 0.26, 0.9393, 0.9597], ["Al", 0.421, 0.8496, 0.5067], ["Al", 0.8615, 0.8556, 0.9202], ["O", 0.452, 0.609, 0.688], ["O", 0.1909, 0.3753, 0.5732], ["O", 0.5824, 0.8591, 0.8304], ["O", 0.0041, 0.017, 0.6082], ["Al", 0.0959, 0.3909, 0.6765], ["O", 0.456, 0.9631, 0.4733], ["O", 0.5447, 0.7478, 0.7463], ["Lu", 0.9306, 0.5818, 0.517], ["Lu", 0.6505, 0.0377, 0.6854], ["Lu", 0.0343, 0.9188, 0.8323], ["O", 0.5635, 0.7858, 0.5259], ["O", 0.6275, 0.1161, 0.4517], ["O", 0.8027, 0.746, 0.8825]]}, "definitions": "The barrier for holes is the channel's valence edge less the insulator's, and that for electrons is the insulator's conduction edge less the channel's. By our own rule, the glass's valence edge passes over one filled level for every 20 anions, which in oxides usually puts it 0.2 to 0.7 eV under the highest, and with nitrogen can put it further. Its conduction edge passes over up to as many empty levels that are spread over fewer than ten atoms.", "run_times": ["r²SCAN and HSE06 on the channel's crystal in our DFT code (8 atoms): 40 s on 16 vCPUs (AMD EPYC).", "melt, quench and vibrations of the glass with PET-MAD, 6 runs (110 atoms): 2,992 to 3,443 s each on 4 vCPUs (AMD EPYC).", "r²SCAN relaxation of the glass in our DFT code, 6 runs (110 atoms): 153 to 963 s each on 16 vCPUs (AMD EPYC, Intel Xeon).", "levels of the glass in our DFT code, once with HSE06 and twice with dielectric-dependent PBE0, 6 runs (110 atoms): 305 to 1,086 s each on 16 vCPUs (AMD EPYC, Intel Xeon).", "melt and quench of the insulator on the channel with PET-MAD, 10 runs (234 atoms): 744 to 1,373 s each on 16 vCPUs (AMD EPYC, Intel Xeon).", "r²SCAN relaxation of the stack in our DFT code, 10 runs (234 atoms): 183 to 507 s each on 16 vCPUs (AMD EPYC, Intel Xeon)."]}